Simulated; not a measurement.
{"formula": "NaLuP2S6", "space_group": "P-1", "property": "band gap under pressure", "method": {"name": "r²SCAN, from cells of slightly less and more volume with the shape and atoms relaxed, at 0 K", "program": "dft", "known_error": "In our tests of r²SCAN on nine mostly stiff crystals without moments, the gap's dE/d ln V was on average 1.0 eV from the measured one and its dE/dP 7 meV per GPa, though a soft crystal's error per GPa can be many times that."}, "notes": ["The remaining notes are on the crystal's structure and ground state.", "The gap in r²SCAN is typically 20 to 30% too narrow, by our tests."], "caution": "Some of these results are doubtful; see the notes after them.", "structure": {"cell": {"a": 6.841, "b": 7.044, "c": 9.27, "alpha": 86.76, "beta": 87.65, "gamma": 88.15}, "sites": [["Na", "2i", 0.0305, 0.1067, 0.2282], ["Lu", "2i", 0.4643, 0.6164, 0.2386], ["P", "2i", 0.1536, 0.5358, 0.5217], ["P", "2i", 0.4335, 0.8924, 0.9354], ["S", "2i", 0.1635, 0.526, 0.7405], ["S", "2i", 0.1996, 0.7968, 0.0564], ["S", "2i", 0.2049, 0.7918, 0.4233], ["S", "2i", 0.33, 0.3339, 0.4325], ["S", "2i", 0.355, 0.3197, 0.0582], ["S", "2i", 0.3758, 0.0248, 0.7438]], "relaxed_in": "r²SCAN", "starting_structure": "a measured one from the Crystallography Open Database"}, "values": {"gap_slope_with_pressure_meV_per_GPa": -9.0, "gap_slope_with_log_volume_eV": 0.24, "least_direct_gap_slope_with_log_volume_eV": 0.28, "hydrostatic_bulk_modulus_GPa": 26.2}, "ground_state": {"method": "r²SCAN", "program": "dft", "energy_above_hull_meV_per_atom": 0, "band_gap_eV": 2.91, "magnetic_order": "none"}, "notes_on_the_results": {"notes": ["With 2% less and more volume (steps of 0.02 in ln V), and the shape and atoms relaxed, the pressure changes by +0.57 and −0.48 GPa, which is a bulk modulus of 26.2 GPa. Each 1% of volume changes a by 0.25%, b by 0.24% and c by 0.53%, and the angles too.", "The r²SCAN gap changes by −5 meV when squeezed and by +5 meV when stretched, so dE/d ln V is 0.24 eV and dE/dP is −9.0 meV per GPa.", "The least direct gap changes by −3 meV when squeezed and by +8 meV when stretched, so its dE/d ln V is 0.28 eV and its dE/dP is −10.5 meV per GPa. The two sides differ, so that slope is rough.", "A slope of under 1 eV in the volume is within the method's error, so even its sign is unsure."]}, "run_times": {"this_property": ["r²SCAN relaxation in a fixed cell, 11 runs (20 atoms, 96 k-points): from 27 s (3 steps) to 58 s (7 steps) on 16 vCPUs (AMD EPYC), summing to 8.2 min.", "r²SCAN single point with band energies, 3 runs (20 atoms, 24 k-points): from 11 s (bands at 46 k-points) to 14 s (bands at 45 k-points) on 16 vCPUs (AMD EPYC), summing to 38 s.", "Together these used 2.4 vCPU-hours."]}}